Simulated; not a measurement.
{"formula": "BaAg2Se2", "space_group": "C2/c", "property": "electric field gradients and quadrupole couplings", "method": {"name": "r²SCAN+rVV10", "program": "dft", "known_error": "In our tests on 74 crystals, 83 quadrupole couplings of various elements lay typically 10% from the measured ones, and within 25% four times in five, though small ones can be far off."}, "notes": ["The gradients are for atoms at rest. Vzz is the tensor's principal value of largest size. A coupling is the size of eQVzz/h, for the isotope's tabulated quadrupole moment Q (Stone, IAEA, INDC(NDS)-0833, 2021). A site's number counts its element's sites in the structure's order.", "The remaining notes are on the crystal's structure and ground state.", "r²SCAN+rVV10 puts Cu's and Ag's filled d levels too high, so such a compound's gap is typically 0.6 to 1.1 eV too narrow, and can close."], "caution": "The crystal's structure or ground state is in some doubt; see the notes after the results.", "values": {"sites": {"Ag": {"Vzz_1e21_V_per_m2": 12.9, "asymmetry": 0.73}, "Ba": {"Vzz_1e21_V_per_m2": -4.77, "asymmetry": 0.47, "Vzz_axis": "at 48° to its shortest bond (to Se)", "isotope": "137Ba", "quadrupole_coupling_size_MHz": 27.2, "highest_NQR_line_MHz": 14.1}, "Se1": {"Vzz_1e21_V_per_m2": 15.6, "asymmetry": 0.69}, "Se2": {"Vzz_1e21_V_per_m2": -6.01, "asymmetry": 0.55}}}, "structure": {"cell": {"a": 5.086, "b": 16.735, "c": 6.633, "beta": 96.84}, "sites": [["Ag", "8f", 0.2347, 0.065, 0.1504], ["Ba", "4e", 0, 0.3183, 0.25], ["Se", "4e", 0, 0.6928, 0.25], ["Se", "4e", 0, 0.9354, 0.25]], "relaxed_in": "r²SCAN+rVV10", "starting_structure": "a calculated one from the Alexandria database"}, "ground_state": {"method": "r²SCAN+rVV10", "program": "dft", "energy_above_hull_meV_per_atom": 55, "magnetic_order": "none"}, "notes_on_the_results": {"notes": ["The remaining notes are on the crystal's structure and ground state.", "The crystal lies 55 meV per atom above another structure of this formula, one built by analogy with a form of BaAg₂Te₂, in space group Pnma."]}, "run_times": {"this_property": ["r²SCAN+rVV10 single point with electric field gradients (10 atoms, 162 k-points): 12 s on 16 vCPUs (AMD EPYC)."]}}